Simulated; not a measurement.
{"material": "amorphous In₆₈Si₂₆Al₆ oxide", "nominal_atomic_percent": {"Al": 2.28, "In": 25.86, "O": 61.98, "Si": 9.89}, "how_its_cells_were_made": "The learned potential PET-MAD-S 1.6 cooled 6 melts of about 100 atoms (starting temperature 3700 to 3900 K) at 82 to 87 K/ps, with its pressure corrected to DFT's, to 45% of their starting temperature, and then to 300 K in a few ps. VASP, in r²SCAN+rVV10 without spin, then relaxed each glass's atoms and volume at 0 K. Springs kept the hot anions from pairing. So fast a quench leaves more disorder than a real glass has, and the composition may really crystallise or unmix.", "cell": "Number 5 of 6. One cell's values scatter about the glass's.", "atoms_in_the_cell": {"Al": 2, "In": 26, "O": 62, "Si": 10}, "structure": {"method": "A learned potential's quench, last relaxed in r²SCAN+rVV10 by our DFT code.", "cubic_cell_side_angstrom": 10.932, "positions_angstrom": {"Al": [[4.97, 7.97, 7.38], [2.85, 1.41, 9.53]], "In": [[9.96, 3.25, 6.22], [6.24, 9.16, 4.38], [3.69, 5.43, 2.21], [9.25, 2.97, 9.99], [0.02, 5.81, 8.33], [8.3, 6.24, 10.4], [0.36, 7.25, 1.63], [7.84, 8.11, 7.73], [1.03, 10.83, 1.0], [5.47, 2.92, 8.17], [1.38, 2.01, 4.23], [1.11, 5.24, 4.41], [1.37, 3.67, 0.5], [9.49, 4.16, 2.62], [7.62, 8.66, 1.38], [4.43, 10.38, 1.02], [6.69, 3.67, 4.72], [9.62, 10.28, 3.5], [1.82, 9.9, 3.86], [2.05, 9.11, 8.61], [7.36, 0.54, 6.37], [8.87, 6.8, 4.55], [6.76, 1.01, 2.72], [10.15, 9.07, 9.92], [3.11, 5.73, 9.24], [2.78, 3.78, 6.63]], "O": [[4.18, 6.05, 0.25], [5.46, 2.01, 4.15], [2.91, 6.25, 3.97], [1.61, 0.32, 8.61], [2.06, 8.39, 5.16], [3.93, 9.52, 7.64], [10.49, 6.18, 3.36], [4.29, 2.18, 6.46], [9.55, 7.83, 6.17], [4.72, 7.1, 8.97], [4.26, 8.64, 0.08], [8.1, 9.8, 10.57], [5.67, 4.9, 2.91], [0.66, 1.72, 6.24], [5.98, 0.79, 8.05], [10.36, 2.21, 8.33], [7.75, 10.86, 4.35], [4.23, 2.57, 9.94], [5.4, 10.8, 5.57], [8.69, 10.05, 7.1], [4.45, 8.29, 3.92], [0.22, 9.1, 2.51], [0.46, 0.64, 3.04], [9.45, 7.64, 0.7], [1.93, 1.6, 0.09], [6.57, 7.3, 0.15], [1.17, 9.02, 10.64], [0.08, 9.35, 7.85], [8.58, 0.15, 1.84], [3.96, 7.01, 6.32], [0.82, 4.8, 6.53], [9.08, 4.98, 7.04], [10.73, 10.08, 5.25], [4.12, 4.51, 7.95], [10.26, 0.2, 10.7], [9.42, 7.45, 8.92], [7.99, 5.16, 1.33], [8.07, 8.34, 3.42], [1.4, 4.74, 9.71], [9.71, 4.92, 9.79], [2.72, 10.31, 2.05], [6.42, 8.06, 6.22], [5.15, 1.4, 1.28], [10.35, 3.17, 1.02], [3.03, 0.69, 4.62], [3.41, 3.5, 1.38], [6.1, 9.93, 2.23], [2.55, 3.67, 4.55], [6.14, 9.17, 8.58], [6.39, 4.47, 6.58], [10.71, 3.45, 4.19], [1.71, 7.08, 8.42], [2.14, 2.56, 8.26], [8.26, 4.93, 4.23], [7.2, 6.17, 8.47], [8.1, 2.36, 5.81], [4.09, 0.04, 9.72], [7.48, 3.01, 2.6], [7.44, 3.54, 8.7], [1.56, 5.52, 1.7], [7.94, 1.59, 10.66], [5.91, 3.78, 0.52]], "Si": [[5.01, 7.33, 10.57], [8.69, 0.28, 0.21], [4.63, 2.78, 0.57], [4.48, 1.17, 5.2], [0.87, 1.59, 7.86], [7.57, 4.81, 7.66], [5.08, 10.41, 8.52], [6.72, 4.28, 1.82], [3.42, 7.53, 4.9], [10.1, 9.36, 6.53]]}}, "density": {"method": "The volume that VASP's r²SCAN+rVV10 gave after the learned potential's quench.", "known_error": "It was 4% from the measured density (root mean square) in 45 oxide glasses and dense films.", "g_per_cm3": 5.48}, "thermal_conductivity": {"method": "Calculated by the harmonic theory of Allen and Feldman, in r²SCAN+rVV10 without spin, by our plane-wave PAW DFT code. That relaxed the cell's atoms again at its volume, to 0.003 eV/Å, and found its force constants by perturbation theory, at 500 eV and Γ. They were interpolated to 4×4×4 wavevectors, with the long-ranged forces of the Born charges. A mode's diffusivity sums its couplings to the others by the heat flux, and we gave that sum's delta function a Gaussian's standard deviation of 1.2 meV, which is four spacings of the lower half of the modes. The modes have Bose–Einstein statistics, and the structure is frozen at every temperature. Anharmonicity, the long free paths of sound waves, any electrons' heat and a film's interfaces are left out.", "known_error": "It usually reads low, and it failed its check on films. For about 55 bulk oxide glasses at room temperature, it gave a median 0.8 of the measured value, and 0.65 to 1.1 for eight in ten. About a quarter of those were measured as diffusivities, which we multiplied by our own heat capacities. For 19 oxide and nitride films the median was 0.8 too, but that range was 0.5 to 1.6, and it predicted the changes between one laboratory's films no better than assuming none. In–Zn and In–Ga–Zn oxides read 0.45 to 0.75, and no oxide of Hf or Zr could be checked. Other temperatures are nearly unchecked, and the cold values can be much lower still, as Si₃N₄'s was at 100 K.", "at_300_k_w_per_m_k": 0.675, "along_x_y_and_z_at_300_k_w_per_m_k": [0.699, 0.667, 0.658], "by_temperature_w_per_m_k": {"100 K": 0.392, "150 K": 0.507, "200 K": 0.584, "250 K": 0.637, "300 K": 0.675, "400 K": 0.722, "500 K": 0.749, "600 K": 0.766}}, "dielectric_response": {"method": "Perturbation theory in r²SCAN+rVV10 by our DFT code, on a shifted 2×2×2 mesh, with the ions' part from the harmonic modes at Γ. One soft mode can dominate that part in a cell.", "known_error": "These weren't themselves checked against measurements. In 356 oxide cells both constants were a median 2% above those of a method in VASP, whose static constant erred by about 25% against measured oxides. That one was 1.6 to 1.8 times too high for five of nine films with much La or Zr, and only 0.4 to 0.6 of the four highest measured constants, those of Nb₂O₅, SrTa₂O₆, LaLuO₃ and a bismuth borate.", "electronic_dielectric_constant": 3.64, "static_dielectric_constant": 12.3, "mean_born_charges_e": {"Al": 2.9, "In": 3.2, "O": -1.95, "Si": 3.21}}, "run_times": ["r²SCAN+rVV10 relaxation, perturbation theory with a field and Allen–Feldman sums in our DFT code (100 atoms): 503 s on 16 vCPUs (AMD EPYC)."]}